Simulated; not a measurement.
{"formula": "CeSi", "space_group": "Pnma", "property": "a calculation that gave no result", "of": "the formation energy and the cohesive energy", "method": {"name": "the RPA on formation and cohesion, starting from the crystal as relaxed in r²SCAN", "program": "VASP 6.6.1", "in_general": "Exact exchange plus correlation in the random-phase approximation (RPA), on r²SCAN's orbitals, for the relaxed crystal, its elements and most free atoms, without vibrations. It takes metals and magnets. In our tests it missed 41 measured formation enthalpies by 0.05 eV per atom on average, and r²SCAN by 0.07. Twelve light insulators' cohesive energies were 0.1 to 0.4 eV per atom below the measurements in Goldzak et al. (2022). VASP gives the exchange and correlation energies. In a second check, our DFT code repeats them for the crystal and most elements, but no free atom. Our own scripts combine and extrapolate runs with several cutoffs, k-meshes, boxes and frozen cores."}, "notes": ["Its times may leave out other runs that it had begun."], "structure": {"cell": {"a": 8.281, "b": 3.962, "c": 5.962}, "sites": [["Ce", "4c", 0.1795, 0.25, 0.1147], ["Si", "4c", 0.0334, 0.25, 0.6149]], "relaxed_in": "r²SCAN", "starting_structure": "a measured one from the Crystallography Open Database"}, "notes_on_the_results": {"notes": ["r²SCAN's electrons, on which the RPA rests, did not reach self-consistency."]}, "run_times": {"this_calculation": ["Choice of k-meshes: 1 s on 4 vCPUs (Intel Xeon).", "VASP, r²SCAN ground state, with its SCF unconverged (8 atoms, 8 k-points, spin-polarised): 14 min on 16 vCPUs (AMD EPYC).", "Together these used 3.7 vCPU-hours."]}}